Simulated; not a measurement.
{"formula": "Sr2GdCu2GaO7", "space_group": "Ima2", "property": "electric field gradients and quadrupole couplings", "method": {"name": "r²SCAN+U (U = 3 eV on Cu)", "program": "dft", "known_error": "In our tests on 74 crystals, none a known magnet or with a U, 83 quadrupole couplings lay typically 10% from the measured ones, but small ones can be far off, and in four salts with nearly degenerate d orbitals Fe's Mössbauer splittings were mostly 1.6 to 3 times too large."}, "notes": ["The gradients are for atoms at rest. Vzz is the tensor's principal value of largest size. A coupling is the size of eQVzz/h, for the isotope's tabulated quadrupole moment Q (Stone, IAEA, INDC(NDS)-0833, 2021). A site's number counts its element's sites in the structure's order.", "Spin–orbit coupling is left out, which can move the gradients at and beside Gd. In our tests it moved some heavy elements' by next to nothing, and Bi's in Bi₂Se₃ by over half.", "The gradient at Gd is less sure than the known error says: in our tests on three metals, Gd's was 0.4 to 1.6 times the measured one.", "The gradients are those of the magnetic state, whose order, uneven filling of the orbitals or slight distortion can give a site a gradient or an asymmetry that the structure's symmetry forbids. Where it makes a site's atoms differ, the largest is given. An NQR line leaves out the hyperfine field of that order, which would split it.", "The remaining notes are on the crystal's structure and ground state.", "In our tests on ten oxides and oxychlorides of divalent Cu, the gap in r²SCAN with a U missed measured ones by 0.4 eV on average, and was from 1.0 too narrow to 0.4 too wide.", "r²SCAN+U can choose the wrong magnetic order, or give one to a crystal that really has none."], "caution": "Some of these results are doubtful; see the notes after them.", "structure": {"cell": {"a": 22.869, "b": 5.505, "c": 5.407}, "sites": [["Sr", "8c", 0.1512, 0.0163, 0], ["Gd", "4a", 0, 0, -0.0032], ["Cu", "8c", 0.0742, 0.5008, -0.0034], ["Ga", "4b", 0.25, 0.5704, 0.0376], ["O", "4b", 0.25, 0.6209, 0.3848], ["O", "8c", 0.0633, 0.2472, 0.749], ["O", "8c", 0.066, 0.7516, 0.2447], ["O", "8c", 0.1765, 0.0447, 0.4732]], "relaxed_in": "r²SCAN+U (U = 3 eV on Cu)", "starting_structure": "a calculated one from the Open Quantum Materials Database"}, "values": {"sites": {"Sr": {"Vzz_1e21_V_per_m2": -3.25, "asymmetry": 0.65, "isotope": "87Sr", "quadrupole_coupling_size_MHz": 24.0, "highest_NQR_line_MHz": 3.86}, "Gd": {"Vzz_1e21_V_per_m2": -6.9, "asymmetry": 0.2, "isotope": "155Gd", "quadrupole_coupling_size_MHz": 212, "highest_NQR_line_MHz": 107}, "Cu": {"Vzz_1e21_V_per_m2": -10.3, "asymmetry": 0.05, "Vzz_axis": "along a", "isotope": "63Cu", "quadrupole_coupling_size_MHz": 55.0, "highest_NQR_line_MHz": 27.5}, "Ga": {"Vzz_1e21_V_per_m2": -9.24, "asymmetry": 0.17, "isotope": "69Ga", "quadrupole_coupling_size_MHz": 38.2, "highest_NQR_line_MHz": 19.2}, "O1": {"Vzz_1e21_V_per_m2": 6.91, "asymmetry": 0.82, "isotope": "17O", "quadrupole_coupling_size_MHz": 4.28, "highest_NQR_line_MHz": 1.17}, "O2": {"Vzz_1e21_V_per_m2": 9.45, "asymmetry": 0.25, "isotope": "17O", "quadrupole_coupling_size_MHz": 5.85, "highest_NQR_line_MHz": 1.73}, "O3": {"Vzz_1e21_V_per_m2": 9.57, "asymmetry": 0.28, "isotope": "17O", "quadrupole_coupling_size_MHz": 5.93, "highest_NQR_line_MHz": 1.75}, "O4": {"Vzz_1e21_V_per_m2": 7.24, "asymmetry": 0.17, "isotope": "17O", "quadrupole_coupling_size_MHz": 4.48, "highest_NQR_line_MHz": 1.34}}}, "ground_state": {"method": "r²SCAN+U", "program": "dft", "energy_above_hull_meV_per_atom": 0, "magnetic_order": "antiferromagnetic", "kind_of_order_is_decided_in_this_method": false}, "notes_on_the_results": {"notes": ["Among the atoms of Cu, Vzz lies along 4 different directions.", "By Löwdin's projections, Cu's d orbitals hold 9.32 electrons, and dxy + dx²−y² − (dxz + dyz)/2 − dz² is −0.55, with z along the axis of Vzz. These counts move charge from anions to cations, so they compare only between sites with like neighbours, and to about 0.03 electron. A positive imbalance makes Vzz more positive, but uneven p orbitals, which aren't counted, often outweigh it.", "Where the asymmetry is near 1, Vzz's sign and axis say little.", "The remaining notes are on the crystal's structure and ground state.", "The magnetic order is undecided, since the lowest states are too close to rank with confidence.", "In rougher runs, whose k-points may differ, another magnetic order has nearly the lowest one's energy, and a gap in r²SCAN+U that is about 0.3 eV narrower.", "The electrons with a U may settle in several states, and this is the lowest that a search found in this cell."]}, "run_times": {"this_property": ["r²SCAN+U single point with electric field gradients (26 atoms, 147 k-points, spin-polarised): 4.1 min on 16 vCPUs (AMD EPYC).", "r²SCAN+U single point (26 atoms, 147 k-points, spin-polarised): 4.0 min on 16 vCPUs (AMD EPYC).", "Together these used 2.2 vCPU-hours."]}}